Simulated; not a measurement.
{"formula": "CsPbCrF6", "space_group": "Imma", "property": "a calculation that gave no result", "of": {"calculation": "magnetocrystalline anisotropy", "settings": {"functional": "r2SCAN", "self-consistent": false}}, "method": {"name": "magnetocrystalline anisotropy, for the crystal as relaxed in r²SCAN+U (U = 1 eV on Cr)", "program": "dft"}, "notes": ["The remaining notes are on the crystal's structure and ground state.", "In our tests on five chlorides and bromides, the gap in r²SCAN with a U was up to 1.5 eV too narrow. We have tested no fluoride, whose gap may be several eV too narrow.", "r²SCAN+U can choose the wrong magnetic order, or give one to a crystal that really has none."], "structure": {"cell": {"a": 7.504, "b": 8.174, "c": 10.475}, "sites": [["Cs", "4e", 0, 0.25, 0.598], ["Pb", "4a", 0, 0, 0], ["Cr", "4c", 0.25, 0.25, 0.25], ["F", "4e", 0, 0.25, 0.2036], ["F", "4e", 0, 0.25, 0.8821], ["F", "16j", 0.2223, 0.0857, 0.3771]], "relaxed_in": "r²SCAN+U (U = 1 eV on Cr)", "starting_structure": "a calculated one from the Alexandria database"}, "ground_state": {"method": "r²SCAN+U", "program": "dft", "energy_above_hull_meV_per_atom": 9, "magnetic_order": "antiferromagnetic"}, "notes_on_the_results": {"notes": ["The anisotropy is not settled, since the spins' response to spin–orbit coupling comes out unstable in second variation. Self-consistent runs, which don't need that response, weren't made. An unstable response may be the method's fault, or the calculated collinear order may be no minimum."]}, "run_times": {"this_calculation": ["r²SCAN single point with force-theorem magnetic anisotropy, stopped by an error, 3 runs (18 atoms, 3×3×3 k-mesh, spin-polarised): 18 to 32 s each on 16 vCPUs, summing to 79 s.", "r²SCAN single point (18 atoms, 3×3×3 k-mesh, spin-polarised): 28 s on 4 vCPUs (AMD EPYC).", "pymatgen, Ewald sums of magnetic dipoles: 1 s on 4 vCPUs (AMD EPYC).", "Together these used 23 vCPU-minutes."]}}